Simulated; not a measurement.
{"formula": "C22H22MnN8O6S2", "space_group": "P-1", "property": "magnetic ordering temperature, exchange couplings and magnons", "method": {"name": "r²SCAN+rVV10 fit to collinear orders' energies, with a classical Monte Carlo", "program": "The DFT code and UppASD 6.0.2", "known_error": "On insulators in our tests, it came within a quarter of the measured ordering temperature for 8 of 17, and was mostly too high."}, "notes": ["These values belong to the calculated collinear order, which may well not be the real one, and another order would have others.", "The couplings are from the energies of collinear orders, with the relaxed crystal held. 12 runs were made, in cells of up to 122 atoms. The k-meshes have 12 points.", "The remaining notes are on the crystal's structure and ground state.", "Without a U, the gap in r²SCAN+rVV10 of a compound with moments on an open d shell can be several times too narrow.", "r²SCAN+rVV10 can choose the wrong magnetic order, or give one to a crystal that really has none."], "caution": "Some of these results are doubtful; see the notes after them.", "structure": {"cell": {"a": 7.876, "b": 9.708, "c": 9.922, "alpha": 59.76, "beta": 85.48, "gamma": 75.18}, "sites": [["Mn", "1a", 0, 0, 0], ["C", "2i", 0.1416, 0.9438, 0.7111], ["C", "2i", 0.1656, 0.1766, 0.674], ["C", "2i", 0.1808, 0.2572, 0.0122], ["C", "2i", 0.1902, 0.0276, 0.5611], ["C", "2i", 0.2466, 0.6105, 0.621], ["C", "2i", 0.2595, 0.5973, 0.4892], ["C", "2i", 0.3381, 0.0087, 0.1537], ["C", "2i", 0.3959, 0.555, 0.7208], ["C", "2i", 0.4166, 0.1093, 0.1717], ["C", "2i", 0.4233, 0.5293, 0.4493], ["C", "2i", 0.4438, 0.5154, 0.3123], ["O", "2i", 0.1426, 0.4781, 0.2667], ["O", "2i", 0.1801, 0.7563, 0.1386], ["O", "2i", 0.3293, 0.5699, 0.0463], ["N", "2i", 0.1264, 0.0381, 0.7804], ["N", "2i", 0.1905, 0.1023, 0.0536], ["N", "2i", 0.2054, 0.1748, 0.5401], ["N", "2i", 0.315, 0.2659, 0.0812], ["H", "2i", 0.0816, 0.3639, 0.9326], ["H", "2i", 0.1181, 0.8227, 0.7747], ["H", "2i", 0.1644, 0.2796, 0.6889], ["H", "2i", 0.1196, 0.6618, 0.6497], ["H", "2i", 0.1435, 0.6401, 0.4139], ["H", "2i", 0.2175, 0.2757, 0.436], ["H", "2i", 0.2141, 0.9971, 0.4696], ["H", "2i", 0.3351, 0.3718, 0.0685], ["H", "2i", 0.3778, 0.877, 0.2038], ["H", "2i", 0.3855, 0.5666, 0.8242], ["H", "2i", 0.466, 0.9145, 0.7633], ["S", "2i", 0.2606, 0.5852, 0.1802]], "relaxed_in": "r²SCAN+rVV10", "starting_structure": "a measured one from the Crystallography Open Database"}, "values": {"curie_temperature_K": null}, "ground_state": {"method": "r²SCAN+rVV10", "program": "dft", "energy_above_hull_meV_per_atom": 211, "magnetic_order": "ferromagnetic", "kind_of_order_is_decided_in_this_method": false}, "notes_on_the_results": {"notes": ["The fit is too poor for any of the figures below to be given as a value. Such a misfit comes from couplings of more than two spins, from orbitals that are filled differently in different orders, or from longer couplings than could be fitted.", "They are fitted to E = −Σ J e·e over pairs of unit vectors, so a positive J favours parallel spins. There are 3 couplings, out to 9.8 Å, which take in those of longer bonds. Of the couplings, 1 is too small to tell from none, and taken as none. The fit misses the energies by 0.00 meV per spin, where those energies span 0.03 meV per spin. The spins are Mn 5.0 μB, by the orders' net moments.", "No coupling reaches 0.01 meV, so its spins are as good as free, and there are no values.", "The remaining notes are on the crystal's structure and ground state.", "The magnetic order is undecided, since the lowest states are too close to rank with confidence. The spins lie 7.9 Å or more apart and hardly couple, so they would be paramagnetic at all but the lowest temperatures."]}, "run_times": {"this_property": ["r²SCAN+rVV10 single point, 12 runs (122 atoms, 12 k-points, spin-polarised): 26 to 51 s each on 16 vCPUs (AMD EPYC), summing to 7.2 min."]}}